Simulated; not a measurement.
{"fragment": "AlH2", "formula": "AlH2", "face": "NiAl(100)", "about": "Part of a network of reactions for the thermal atomic layer deposition of NiAl on itself. The slab was cut from the crystal at rev-vdW-DF2's lattice (a = 2.881 Å), and is 8.6 Å thick, with its lowest 57% of atoms held and Al outermost. In rev-vdW-DF2 its surface energy is 26% above that of the lowest face that was tried, (110), at chemical potentials midway between those of the film's equilibria with its two neighbouring solids. In rev-vdW-DF2's tests of this slab with Cl, CO and an adatom, a finer k-mesh than the energies' moved an energy of adsorption by up to 0.02 eV (1.4%), a wider cell (where the site was the same) by 0.007 eV (0.4%), and more held layers by 0.03 eV (1.9%), where the percentages are of those energies' mean size.", "method": "Plane-wave PAW DFT. rev-vdW-DF2 made the structures and vibrations, from starts that learned potentials proposed, and r²SCAN+rVV10, optB88-vdW and RPBE are single points on those structures. optB88-vdW is close kin to rev-vdW-DF2, so their agreement shows little, and RPBE has no dispersion, so it binds large fragments too weakly. A star marks what is adsorbed. Each fragment is alone in its cell on a clean face, where a film that grows is crowded and rough. Energies are electronic, with no zero-point energy unless they say so. The slab is Al48Ni36, with its lowest 48 atoms held, in a cell of 1.00 nm² by 25 Å, with a dipole correction. Its k-mesh is 2×2 shifted for structures and 3×3 shifted for energies, which are extrapolated from a Gaussian smearing of 0.2 eV. Each energy had a search for lower electronic states. rev-vdW-DF2's also tested for a magnet, and the other methods have spin only where it found one. Free molecules and solids were relaxed in rev-vdW-DF2 too, in cells and meshes of their own, and each method has one cutoff for them and the slab. Atoms count as bonded within 1.22 times the sum of their covalent radii plus 0.1 Å, and hollows of different stacking aren't told apart. Wavenumbers are with the slab held still, so by the reduced mass the stretch of a bond to one of its atoms is too low, by up to about half where that atom is much the lighter.", "search": "The learned potential PET-MAD relaxed 32 starts, which were made by docking it at random sites. It then tried 16 changes to the lowest. Another learned potential relaxed 96 more starts. DFT relaxed 3 of the proposed structures.", "known_errors": ["Against 9 binding energies of H, O and small molecules on Ru, Rh and Ir, derived from measurements, the mean absolute error was 0.33 eV (29% of the mean size) in rev-vdW-DF2, 0.49 (43%) in r²SCAN+rVV10, 0.33 (29%) in optB88-vdW and 0.29 (25%) in RPBE. In rev-vdW-DF2, all of them were too strong. RPBE's error is mostly that of NH₃ and two alkanes, which it binds too weakly or not at all. In rev-vdW-DF2, 7 differences between them of over 0.2 eV (0.61 on average) were 25% off, and 100% had the right sign. So rev-vdW-DF2 missed our pass mark (0.2 eV and 25%, with differences under 50% off and 85% right in sign). Trends between faces are barely tested. No measured case had a halogen, a precursor or a large ligand, or was on Mo or a compound.", "In all 26 whole reactions that were checked against tabulated enthalpies (of metal halides, carbonyls and RuO₄), all four methods put the way from the gaseous precursor to the film too far uphill, by a mean 1.6 to 1.9 eV a molecule (47% to 57% of the mean size). Their spread doesn't show this error, and how it's shared among the steps is unknown.", "A random 75 early fragments were searched again, about three times as hard and from another seed. In rev-vdW-DF2 that found a state over 0.1 eV lower (3% of a mean formation energy) in 6 of them, by at most 0.8 eV. The larger ones among them had had about 50 to 65 starts on PET-MAD, where later ones have 112."], "first_starts_that_became_something_else_on_PET-MAD": {"AlH* + H*": 6}, "formation_energy_eV": {"reaction": "Al(solid) + H2(g) → AlH2*", "rev-vdW-DF2": -0.99, "r²SCAN+rVV10": -1.07, "optB88-vdW": -1.12, "RPBE": -0.83, "range": "0.29 eV, 29% of their mean size (0.13 eV without RPBE)", "signs": "agree"}, "in_rev-vdW-DF2": {"bonded": "Al to 4 Al; H to 1 Al", "bonds_to_the_slab_Å": {"Al1–Al(s)": [2.7, 2.74, 2.75, 2.84], "H3–Al(s)": [1.69]}, "own_bonds_Å": {"Al1–H2": 1.6, "Al1–H3": 1.8}, "bader_charge_e": -0.54, "bader_charges_e": {"Al1": 0.98, "H2": -0.69, "H3": -0.84}, "work_function_eV": {"clean": 4.22, "with_it": 4.59}, "largest_move_of_a_slab_atom_Å": 0.17, "wavenumbers_cm-1": "117 159 239 370 435 459 1023 1500 1833", "poses_and_their_eV_above_it_on_the_structures_mesh": [["Al to 4 Al; H to 1 Al", 0.0], ["Al to 4 Al and 1 Ni; H to 1 Al (×2)", 0.02]], "structure_Å": "Al1 0.00 0.00 1.94; H2 0.00 0.00 3.53; H3 1.74 0.37 1.66; Al(s) -0.39 1.98 0.07; Al(s) 2.03 0.41 0.00; Al(s) -1.86 -0.37 0.02; Al(s) 0.40 -1.96 0.06"}, "run_times": ["a search for a fragment's poses with the learned potential PET-MAD (87 atoms): 142 s on 16 vCPUs (AMD EPYC).", "relaxations with a learned potential, and not DFT (87 atoms): 12 s on one shared H100.", "rev-vdW-DF2 relaxation of a slab, 4 runs (84 to 87 atoms): 49 to 147 s each on 16 vCPUs (AMD EPYC, Intel Xeon).", "rev-vdW-DF2 single point on a slab, with a search for lower electronic states, 4 runs (84 to 87 atoms): 25 to 745 s each on 16 vCPUs (AMD EPYC, Intel Xeon).", "r²SCAN+rVV10 single point on a slab, with a search for lower electronic states, 2 runs (84 to 87 atoms): 214 s each on 16 vCPUs (Intel Xeon).", "optB88-vdW single point on a slab, with a search for lower electronic states, 2 runs (84 to 87 atoms): 27 to 37 s each on 16 vCPUs (AMD EPYC).", "RPBE single point on a slab, with a search for lower electronic states, 2 runs (84 to 87 atoms): 41 to 58 s each on 16 vCPUs (Intel Xeon).", "rev-vdW-DF2 force constants of an adsorbate by finite differences in the DFT code (87 atoms): 160 s on 16 vCPUs (AMD EPYC)."]}